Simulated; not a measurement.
{"formula": "Rb2KPu3O12", "space_group": "R-3m", "property": "band gap", "method": {"name": "HSE06, without phonons or spin–orbit coupling", "program": "dft", "known_error": "We have no test on such magnets, and in our tests on four magnetic dioxides of actinides HSE06 missed the measured gap by 0.3 eV on average."}, "notes": ["The least direct gap is taken within one spin.", "HSE06's band edges were sought on its k-mesh, at points where the ground state's bands lie at or near their edges, and where its own levels pointed to a narrower gap. So a place that symmetry doesn't fix is usually taken from those bands, and is only rough.", "Spin–orbit coupling, which is left out, splits a partly filled f shell, and may change this gap markedly.", "Coordinates of k are in the reciprocal axes of the conventional cell.", "The remaining notes are on the crystal's structure and ground state.", "A partly filled 5f shell has several states in r²SCAN, and a calculation can end in one that is up to 0.1 eV per atom above the lowest, with another gap and another ranking of the magnetic orders.", "r²SCAN puts the filled 5f levels of plutonium too high and the empty ones too low, so the real gap may be much wider than r²SCAN's, as it was by 1.5 to 2 eV in our tests of three dioxides.", "r²SCAN can choose the wrong magnetic order, or give one to a crystal that really has none."], "caution": "The crystal's structure or ground state is in some doubt; see the notes after the results.", "values": {"band_gap_eV": 2.49, "gap_type": "indirect", "valence_top_at": "near k = (0.33, 0.33, 0)", "conduction_bottom_at": "Γ", "least_direct_gap_eV": 2.56, "least_direct_gap_at": "zone-boundary point k = (0, 0, 1.5)", "band_gap_with_spin_orbit_eV": null}, "structure": {"cell": {"a": 7.919, "c": 17.404}, "sites": [["Rb", "6c", 0, 0, 0.3939], ["K", "3a", 0, 0, 0], ["Pu", "9d", 0.5, 0, 0.5], ["O", "18h", 0.1286, 0.8714, 0.1448], ["O", "18h", 0.1375, 0.8625, 0.733]], "relaxed_in": "r²SCAN", "starting_structure": "a calculated one from the Alexandria database"}, "ground_state": {"method": "r²SCAN", "program": "dft", "energy_above_hull_meV_per_atom": 37, "band_gap_eV": 1.19, "band_gap_with_spin_orbit_eV": 0.87, "magnetic_order": "ferrimagnetic", "kind_of_order_is_decided_in_this_method": false}, "notes_on_the_results": {"notes": ["Both edges belong to the majority spin.", "HSE06 with spin–orbit coupling isn't set up here for magnets. The change that the coupling makes in r²SCAN would leave a gap of 2.17 eV, but what it does to this partly filled shell there needn't hold in HSE06.", "The remaining notes are on the crystal's structure and ground state.", "The ground state's moments on plutonium are the spins alone, without the orbital moments that spin–orbit coupling brings. The real moments on plutonium, and their order, may be quite different, or they may vanish.", "The magnetic order is undecided, since the lowest states are too close to rank with confidence."]}, "run_times": {"this_property": ["HSE06 single point with band energies, 2 runs (18 atoms, 3×3×3 k-mesh, bands at 6 k-points, spin-polarised): 4.8 to 5.5 min each on 16 vCPUs (Intel Xeon).", "PBEsol+U single point, 2 runs (18 atoms, 2×2×2 k-mesh, spin-polarised): 13 to 26 s each on 4 vCPUs.", "PBEsol+U search for the lowest filling of the orbitals (18 atoms, 2×2×2 k-mesh, spin-polarised, light settings): 13 s on 4 vCPUs (AMD EPYC).", "Together these used 2.8 vCPU-hours."]}}